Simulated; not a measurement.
{"formula": "CeCrBO5", "space_group": "C2/c", "property": "effective masses", "method": {"name": "r²SCAN+U without spin–orbit coupling or phonons, as the bare bands' conductivity masses, averaged over each edge's carriers at 300 K", "program": "The DFT code and BoltzTraP2 26.3.1"}, "notes": ["A carrier's mass is the harmonic mean over directions.", "The distance to the next band is the least at one k-point, among the states within 0.1 eV of the edge.", "A density-of-states mass is that of one band with both spins which would hold as many carriers.", "The moments are held in their order, which a real crystal may have lost at 300 K. Another order, even of nearly the same energy, can halve or double a heavy mass.", "Values are capped at 50 mₑ. A heavier mass is only rough, and the interpolation's noise can make it far too light.", "These masses can depend strongly on the U, and with the same U two codes differed by a quarter in one of our tests. Real carriers in such a crystal may hop as small polarons, which are left out.", "Coordinates of k are in the reciprocal axes of the conventional cell.", "The remaining notes are on the crystal's structure and ground state.", "In our tests on oxides, the gap in r²SCAN with a U missed measured ones by 0.5 eV on average, and was about as often too wide as too narrow.", "r²SCAN+U can choose the wrong magnetic order, or give one to a crystal that really has none."], "caution": "Some of these results are doubtful; see the notes after them.", "structure": {"cell": {"a": 6.286, "b": 8.409, "c": 6.712, "beta": 111.44}, "sites": [["Ce", "4e", 0, 0.3429, 0.25], ["Cr", "4a", 0, 0, 0], ["B", "4e", 0, 0.6855, 0.25], ["O", "4e", 0, 0.0922, 0.25], ["O", "8f", 0.1067, 0.2153, 0.6307], ["O", "8f", 0.1666, 0.4245, 0.9126]], "relaxed_in": "r²SCAN+U (U = 1 eV on Ce and 1 eV on Cr)", "starting_structure": "a calculated one from the Alexandria database"}, "values": {"electron_mass_mₑ": "over 50", "electron_masses_by_direction_mₑ": {"along [101]": 26, "along b": "over 50", "at 3° from [10−1]": "over 50"}, "electron_density_of_states_mass_mₑ": 25, "effective_density_of_conduction_states_at_300_K_per_cm3": 3.1e+21, "conduction_bottom_at": "near k = (0, 0.5, 0)", "distance_to_the_next_conduction_band_of_its_spin_eV": 0.0, "distance_to_the_conduction_bottom_of_the_other_spin_eV": 0.17, "hole_mass_mₑ": 3.7, "hole_masses_by_direction_mₑ": {"along c": 1.4, "along b": 21, "normal to the bc plane": 35}, "hole_density_of_states_mass_mₑ": 6.1, "effective_density_of_valence_states_at_300_K_per_cm3": 3.7e+20, "valence_top_at": "near k = (0, 0.5, 0)", "distance_to_the_next_valence_band_of_its_spin_eV": 0.48, "distance_to_the_valence_top_of_the_other_spin_eV": 1.59}, "ground_state": {"method": "r²SCAN+U", "program": "dft", "energy_above_hull_meV_per_atom": 91, "magnetic_order": "ferromagnetic"}, "notes_on_the_results": {"notes": ["Electrons, whose edge lies at a point near k = (0, 0.5, 0): 25.6 mₑ along [101], 130 along b and 210 at 3° from [10−1], with a harmonic mean of 58. Their density-of-states mass, that of one band with both spins which would hold as many carriers as all their valleys do, is 24.6 mₑ. At the edge's own wavevector, the next band of its spin lies 0.07 eV higher. Among the states within 0.1 eV of the edge, that vertical distance falls to zero. The other spin's edge lies about 0.17 eV higher.", "The gap of these bands, 0.61 eV, is well under HSE06's, 1.96, but HSE06 can overstate the gaps of such compounds, so either may be the nearer.", "The conduction band may be cerium's 4f, which r²SCAN misplaces."], "on_the_method": {"known_error": "We have no test on magnets or on bands as narrow as its electrons' and holes', whose masses depend strongly on the functional and the U, and whose real carriers often hop as small polarons."}}, "run_times": {"this_property": ["r²SCAN+U single point with band energies, 6 runs (16 atoms, 384 k-points, spin-polarised): from 34 s (bands at 300 k-points) to 1.7 min (bands at 320 k-points) on 16 vCPUs, summing to 7.9 min.", "BoltzTraP2, band interpolation and Boltzmann transport (16 atoms, 23 bands, 455 irreducible k-points): 16 s on 4 vCPUs (Intel Xeon).", "Together these used 2.1 vCPU-hours."]}}